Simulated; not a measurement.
{"formula": "Sr2AlO4", "space_group": "I4/mmm", "property": "Bader charges", "method": {"name": "r²SCAN, with Bader's analysis of the density", "program": "our DFT code", "known_error": "In our tests on over 100 crystals, our DFT code's and VASP's mean charges of an element differed by 0.01 e in the median, and by about 0.3 e at most, in perchlorates, where our DFT code's match a calculation with all the electrons."}, "notes": ["A Bader charge is not an oxidation state: in a salt it's usually smaller, and in an alloy it also counts how the atoms share the space.", "Our own script averages the atoms' charges, and gives any maximum of the density on a bond between two like atoms of a non-metal or metalloid to those atoms.", "Electrons between the atoms, as in an electride, count as an atom's unless the density has a maximum there.", "The remaining notes are on the crystal's structure and ground state.", "Without a U, r²SCAN can turn an insulating oxide or halide with moments into a metal.", "r²SCAN can give a metal moments that are too large, or that the real one lacks, and can choose the wrong order."], "structure": {"cell": {"a": 3.804, "c": 12.439}, "sites": [["Sr", "4e", 0, 0, 0.3574], ["Al", "2a", 0, 0, 0], ["O", "4c", 0, 0.5, 0], ["O", "4e", 0, 0, 0.1548]], "relaxed_in": "r²SCAN", "starting_structure": "a calculated one from the Alexandria database"}, "values": {"mean_charges_e": {"Sr": 1.58, "Al": 2.59, "O": -1.44}, "mean_basin_volumes_Å3": {"Sr": 15.9, "Al": 3.1, "O": 13.8}}, "ground_state": {"method": "r²SCAN", "program": "our DFT code", "energy_above_hull_meV_per_atom": 60, "magnetic_order": "ferromagnetic"}, "run_times": {"this_property": ["Our DFT code, r²SCAN single point with Bader charges (7 atoms, 972 k-points, spin-polarised): 20 s on 4 vCPUs (AMD EPYC)."]}}